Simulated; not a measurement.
{"formula": "Cu2MgGeTe4", "space_group": "I-42m", "property": "point defect", "of": {"defect": "Al on Ge's site"}, "method": {"name": "r²SCAN+rVV10 supercell at one k-point, searched from several starting structures in PBEsol, corrected for its size, and set against HSE06's band edges", "program": "VASP 6.6.1, with our DFT code for the band edges and the permittivity, and pydefect 0.10.1 for the correction", "known_error": "Twenty-four acceptors' levels were 0.26 eV from measured ones on average, and mostly too deep; formation energies were 0.5 eV off for Schottky and Frenkel pairs, nearly all in halides, and a like calculation of neutral oxygen vacancies was 0.8 eV off."}, "notes": ["Charges from +1 to −1 were calculated, in a supercell of 48 atoms whose images lie 11.4 Å apart. There, at one mean-value k-point, away from Γ, VASP relaxed eight defect structures with PBEsol, and then, with r²SCAN+rVV10, the best at each charge that the defect held. A relaxation stops, often at its first step in the second functional, once it is predicted to gain under 4 meV more in the first or 8 meV in the second, and that gain is counted. One that runs out of steps may have up to 50 meV left. The size correction (after Kumagai and Oba) uses a static permittivity of 11.1 to 12.3 by axis, from our DFT code's perturbation theory with r²SCAN. That functional gives this crystal a direct gap of only 0.43 eV, so the permittivity is a rough one, from a coarse k-mesh that avoids the points of high symmetry.", "Only the nearest neighbours are listed, so longer bonds may be left out.", "The remaining notes are on the crystal's structure and ground state.", "The ground state's two gaps alone don't show whether spin–orbit coupling has inverted the bands.", "r²SCAN+rVV10 puts Cu's and Ag's filled d levels too high, so such a compound's gap is typically 0.6 to 1.1 eV too narrow, and can close.", "With spin–orbit coupling a gap in r²SCAN+rVV10 is usually too narrow, unless the bands are inverted, so it needn't be nearer the real one than the gap without."], "caution": "Some of these results are doubtful; see the notes after them.", "values": {"host_band_gap_eV": 0.88, "stable_charges": [0, -1], "transition_levels": [{"charges": "0/-1", "above_valence_band_eV": 0.05, "below_conduction_band_eV": 0.83, "kind": "shallow acceptor"}], "formation_energy_with_fermi_level_at_valence_band_top_eV": {"0": 0.5, "-1": 0.54}, "formation_energy_with_fermi_level_in_mid_gap_eV": 0.1, "growth_for_these_energies": {"favours_the_defect": "most", "chemical_potentials_from_elements_at_0_K_eV": {"Al": -1.19, "Ge": 0.0}, "in_equilibrium_with": ["the phases into which the crystal would decompose, in its place", "solid GeTe from Alexandria", "solid Cu₃GeTe₄ (structure by analogy)", "solid CuAlTe₂ from the Materials Project"]}}, "structure": {"cell": {"a": 6.142, "c": 11.887}, "sites": [["Cu", "4d", 0, 0.5, 0.25], ["Mg", "2a", 0, 0, 0], ["Ge", "2b", 0, 0, 0.5], ["Te", "8i", 0.2379, 0.2379, 0.3636]], "relaxed_in": "r²SCAN+rVV10", "starting_structure": "a calculated one from the Alexandria database"}, "ground_state": {"method": "r²SCAN+rVV10", "program": "our DFT code", "energy_above_hull_meV_per_atom": 31, "magnetic_order": "none"}, "notes_on_the_results": {"notes": ["Aligned by the mean electrostatic potential, HSE06's valence-band top lies 0.41 eV below r²SCAN+rVV10's, and its conduction-band bottom 0.10 eV above r²SCAN+rVV10's, whose gap is 0.36 eV with the supercell's settings. These values leave out spin–orbit coupling, which narrows the ground state's gap by 0.15 eV. Unless it is said below, a deep level stays put while those edges move, so its depth changes by that edge's shift.", "The level (0/−1) is shallow: no deeper state of its hole was found by a search that began in PBEsol, and a hydrogen-like model with a calculated band mass of 0.45 free-electron masses binds it by roughly 0.046 eV.", "At a charge of −1, it has 4 Te at 2.61 Å, where Ge had 4 Te at 2.63 Å.", "These energies put the crystal 31 meV per atom above its competing phases of other formulas, so it is taken as level with them, which narrows the chemical potentials' range or fixes them.", "With the Fermi level less than 0.33 eV below the conduction-band bottom its energy is below zero, so it would form until it had pushed the Fermi level back."]}, "run_times": {"this_property": ["Our DFT code, r²SCAN single point, 2 runs (8 atoms): 12 s (75 k-points) and 17 s (200 k-points) on 4 vCPUs (Intel Xeon 6975P-C).", "Our DFT code, r²SCAN single point with band energies, 3 runs (8 atoms): from 18 s (75 k-points, bands at 4 k-points) to 72 s (5×5×5 k-mesh, bands at 70 k-points) on 4 vCPUs, summing to 1.9 min.", "Our DFT code, HSE06 single point with band energies (8 atoms, 75 k-points, bands at 2 k-points): 58 s on 16 vCPUs (AMD EPYC).", "Our DFT code, HSE06 single point (8 atoms, 75 k-points): 30 s on 16 vCPUs (AMD EPYC).", "Our DFT code, r²SCAN DFPT permittivity and Born charges with their ground state (8 atoms, 32 k-points): 7.1 min on 4 vCPUs (Intel Xeon 6975P-C).", "Our DFT code, r²SCAN DFPT Γ-point phonons with their ground state (8 atoms, 32 k-points): 16 min on 4 vCPUs (AMD EPYC 9R45).", "pydefect, finite-size charge corrections, 7 runs: 2 to 4 s each on 4 vCPUs (AMD EPYC), summing to 18 s.", "Its runs, timed or not, include those on the perfect crystal, and any on an element, but not those behind its hull of competing phases."]}}